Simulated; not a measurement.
{"formula": "HfTiO4", "space_group": "I4_1/a", "property": "Seebeck coefficient against doping and temperature", "of": {"carriers": "holes"}, "method": {"name": "Boltzmann equation at a constant relaxation time, on r²SCAN's bands with spin–orbit coupling", "program": "The DFT code and BoltzTraP2 26.3.1"}, "notes": ["BoltzTraP2 interpolated the bands from 163 k-points that symmetry leaves distinct, and misses further points near the edges by about 1 meV.", "Each mass is that of one parabolic band with as many holes and the same conductivity or Seebeck coefficient.", "The values without an axis are for grains of all orientations side by side.", "While one sign of carrier conducts, the coefficient depends on how the relaxation time changes with energy, and not on its length. The second set of values has scattering in proportion to the density of states, which in doped crystals missed measurements by more, nearly always falling short, and sometimes had the wrong sign.", "Doping only moves the Fermi level in the static crystal's bands, which is crude at 10²¹ per cm³. Phonon drag and polarons are left out, and whether the crystal can be so doped or so heated isn't calculated.", "The remaining notes are on the crystal's structure and ground state.", "In a wide-gap oxide of Ti, V, Nb, Ta, Mo or W, the gap in r²SCAN is typically 0 to 15% below the measured edge of absorption, by our tests."], "caution": "Some of these results are doubtful; see the notes after them.", "values": {"net_doping_per_cm3": [1e+18, 1e+19, 1e+20, 1e+21], "seebeck_coefficient_microvolt_per_K": {"300 K": [655, 457, 266, 122], "600 K": [780, 582, 386, 206], "900 K": [838, 639, 442, 249]}, "seebeck_coefficient_with_scattering_by_density_of_states_microvolt_per_K": {"300 K": [579, 381, 191, 41], "600 K": [686, 488, 292, 116], "900 K": [755, 556, 359, 172]}, "seebeck_coefficient_by_axis_microvolt_per_K": {"a": {"300 K": [652, 454, 262, 116], "600 K": [771, 573, 376, 196], "900 K": [826, 628, 430, 238]}, "c": {"300 K": [666, 468, 278, 143], "600 K": [809, 611, 415, 234], "900 K": [865, 667, 469, 275]}}, "conductivity_over_relaxation_time_1e18_per_ohm_m_s": {"300 K": [0.012, 0.12, 1.2, 9.9], "600 K": [0.0093, 0.093, 0.92, 8.4], "900 K": [0.0074, 0.074, 0.73, 6.9]}, "conductivity_over_relaxation_time_by_axis_1e18_per_ohm_m_s": {"a": {"300 K": [0.015, 0.14, 1.4, 11], "600 K": [0.01, 0.1, 1.0, 9.2], "900 K": [0.0078, 0.078, 0.78, 7.2]}, "c": {"300 K": [0.0079, 0.079, 0.77, 7.0], "600 K": [0.0071, 0.071, 0.7, 6.9], "900 K": [0.0064, 0.064, 0.64, 6.2]}}, "fermi_level_below_the_valence_band_top_eV": {"300 K": [-0.13, -0.07, -0.01, 0.08], "600 K": [-0.33, -0.21, -0.09, 0.04], "900 K": [-0.57, -0.39, -0.21, -0.02]}, "conductivity_mass_in_electron_masses": {"300 K": [2.3, 2.3, 2.4, 2.8], "600 K": [3.0, 3.0, 3.1, 3.3], "900 K": [3.8, 3.8, 3.9, 4.1]}, "seebeck_mass_in_electron_masses": {"300 K": [3.5, 3.5, 3.6, 4.6], "600 K": [4.6, 4.6, 4.7, 5.1], "900 K": [4.8, 4.8, 4.8, 4.8]}, "highest_power_factor_over_relaxation_time_1e10_W_per_m_K2_s": {"300 K": 15, "600 K": 36, "900 K": 43}, "doping_at_that_power_factor_per_cm3": {"300 K": 1e+21, "600 K": 1e+21, "900 K": 1e+21}, "seebeck_coefficient_at_that_power_factor_microvolt_per_K": {"300 K": 122, "600 K": 206, "900 K": 249}, "gap_of_these_bands_eV": 3.7}, "structure": {"origin_choice": 2, "cell": {"a": 4.944, "c": 10.421}, "sites": [["Hf", "4a", 0, 0.25, 0.125], ["Ti", "4b", 0, 0.25, 0.625], ["O", "16f", 0.1862, 0.0172, 0.2885]], "relaxed_in": "r²SCAN", "starting_structure": "a calculated one from the Alexandria database"}, "ground_state": {"method": "r²SCAN", "program": "dft", "energy_above_hull_meV_per_atom": 19, "magnetic_order": "none"}, "notes_on_the_results": {"notes": ["The bands have a gap of 3.70 eV, against a gap of 3.70 eV without spin–orbit coupling.", "Within 0.3 eV of their top, the valence bands have maxima at the zone-boundary point k = (0, 0, 1) (one valley, shared by 2 bands) and at a point near k = (0.38, 0.12, 0) (4 valleys, 0.29 eV lower). Here k is in the reciprocal axes of the conventional cell. Valleys with a barrier of under 15 meV between them count as one.", "The highest power factor is sought among the dopings of 10¹⁷ to 10²¹ per cm³ that give the coefficient the carriers' own sign, and leave the Fermi level within 0.5 eV of the gap. At 300, 600 and 900 K it is still rising at one of those limits."], "on_the_method": {"known_error": "In our only tests with gaps over 1 eV in r²SCAN, on three oxides and TiCoSb, whose gaps reach 2.2 eV, it fell short of all 14 measured coefficients, typically by a third."}}, "run_times": {"this_property": ["r²SCAN+SOC single point with band energies, 3 runs (12 atoms, 75 k-points): from 8 s (bands at 14 k-points) to 19 s (bands at 140 k-points) on 16 vCPUs (AMD EPYC), summing to 39 s.", "BoltzTraP2, band interpolation and Boltzmann transport (12 atoms, 11 bands, 163 irreducible k-points): 8 s on 4 vCPUs (Intel Xeon).", "BoltzTraP2, band interpolation and search for valleys (12 atoms, 11 bands, 163 irreducible k-points): 3 s on 4 vCPUs (Intel Xeon).", "Together these used 11 vCPU-minutes."]}}